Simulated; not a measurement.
{"formula": "SrRhIrGe2", "space_group": "P4/nmm", "property": "band gap", "method": {"name": "HSE06, without phonons or spin–orbit coupling", "program": "dft", "known_error": "In our tests HSE06 closed several narrow gaps, of up to 0.3 eV, and an optical one of 0.75 eV. A zero can also be false where the real crystal has a lower symmetry."}, "values": {"band_gap_eV": 0.0, "band_gap_with_spin_orbit_eV": null}, "structure": {"origin_choice": 2, "cell": {"a": 4.319, "c": 10.069}, "sites": [["Sr", "2c", 0.25, 0.25, 0.2506], ["Rh", "2a", 0.75, 0.25, 0], ["Ir", "2c", 0.25, 0.25, 0.6263], ["Ge", "2b", 0.75, 0.25, 0.5], ["Ge", "2c", 0.25, 0.25, 0.8759]], "relaxed_in": "r²SCAN", "starting_structure": "a calculated one from the Open Quantum Materials Database"}, "ground_state": {"method": "r²SCAN", "program": "dft", "energy_above_hull_meV_per_atom": 68, "band_gap_eV": 0.0, "band_gap_with_spin_orbit_eV": 0.0, "magnetic_order": "none"}, "notes_on_the_results": {"notes": ["HSE06 with spin–orbit coupling wasn't run, since so plain a metal would have no gap with it either.", "The remaining notes are on the crystal's structure and ground state.", "The crystal lies 68 meV per atom above another structure of this formula, one from OQMD in space group I-4m2."]}, "run_times": {"this_property": ["HSE06 single point with band energies (10 atoms, 147 k-points, bands at 9 k-points): 32 s on 16 vCPUs (AMD EPYC)."]}}